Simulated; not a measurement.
{"formula": "CuCoCrF6", "space_group": "P-31c", "property": "refractive index and optical absorption", "method": {"name": "r²SCAN+U by independent particles, moved to HSE06's gap, without excitons, local fields, phonons or spin–orbit coupling", "program": "dft", "known_error": "We have no test on magnets, and in our tests on 54 other crystals with direct gaps over 1.2 eV, it missed the refractive index measured below the gap by 3% on average."}, "notes": ["The onsets share the error of HSE06's gap. In our tests on 44 magnetic insulators of 3d metals, HSE06 missed the measured gap, mostly an edge of absorption, by 0.7 eV on average, and was usually too wide.", "Coordinates of k are in the reciprocal axes of the conventional cell.", "The remaining notes are on the crystal's structure and ground state.", "In our tests on five chlorides and bromides, the gap in r²SCAN with a U was up to 1.5 eV too narrow. We have tested no fluoride, whose gap may be several eV too narrow.", "r²SCAN+U can choose the wrong magnetic order, or give one to a crystal that really has none."], "caution": "Some of these results are doubtful; see the notes after them.", "values": {"refractive_index_at_long_wavelengths": 1.83, "electronic_permittivity": 3.35, "refractive_index_at_589_nm": 2.16, "refractive_index_at_589_nm_by_polarisation": {"across c": 2.15, "along c": 2.19}, "birefringence_at_long_wavelengths": 0.006, "birefringence_at_589_nm": 0.045, "abbe_number": null, "onset_of_direct_absorption_at_1_per_μm_eV": 2.44, "onset_above_band_gap_eV": 0.02, "onset_of_direct_absorption_at_10_per_μm_eV": 2.49, "direct_absorption_at_589_nm_per_μm": 0, "efficiency_of_an_ideal_solar_cell_0.5_μm_thick_by_direct_absorption_percent": 13.1}, "structure": {"cell": {"a": 5.225, "c": 9.051}, "sites": [["Cu", "2b", 0, 0, 0], ["Co", "2c", "1/3", "2/3", 0.25], ["Cr", "2d", "2/3", "1/3", 0.25], ["F", "12i", 0.017, 0.3584, 0.6353]], "relaxed_in": "r²SCAN+U (U = 2.3 eV on Co and 1 eV on Cr)", "starting_structure": "a calculated one from the Alexandria database"}, "ground_state": {"method": "r²SCAN+U", "program": "dft", "energy_above_hull_meV_per_atom": 111, "magnetic_order": "ferromagnetic", "kind_of_order_is_decided_in_this_method": false}, "notes_on_the_results": {"notes": ["Every transition is moved up by 1.59 eV, which makes the least direct gap 2.44 eV, as in HSE06. The band gap in HSE06 is 2.42 eV, and without phonons nothing is absorbed between the two.", "The transition across r²SCAN+U's least direct gap, at a point near k = (0.57, −0.17, 0.28), is forbidden or nearly so: its Kane energy 2|p|²/m is under 0.01 eV. No transition at that point up to 3.0 eV higher has a mean Kane energy of 1 eV. But absorption is strong just above that gap, so the transition across the least direct gap doesn't describe the edge.", "The polarisations' onsets lie close together: their spread, from where one reaches 1 per μm to where all do, is 0.01 eV.", "Up to 9 eV, the mean ε₂, smoothed by 0.1 eV, has 5 peaks, of which the lowest in energy and the most prominent are 7.3 at 2.6 eV, 1.4 at 3.2 eV, 1.6 at 3.9 eV and 1.3 at 4.4 eV.", "The mean index rises by 1.4248 from 656 to 486 nm, for an Abbe number of 0.8, which doesn't count, since the crystal absorbs at or near those wavelengths.", "Sunlight (AM1.5G) offers 7.3 mA/cm² above the band gap of 2.42 eV, of which a film 500 nm thick on a mirror, with no reflection at its front, absorbs 6.7. With only the radiative loss of a perfect absorber with that gap, a film's efficiency would be 13.1%. That is as uncertain as the absorption near the edge.", "The shift exceeds the gap that it corrects, so the strength of the absorption near the edge is uncertain. Where that absorption is strong, the index is uncertain too, even at long wavelengths. In a magnet one shift for all transitions is crude, and those within an ion's own shell, which colour many such crystals, are missing.", "The remaining notes are on the crystal's structure and ground state.", "The magnetic order is undecided, since the lowest states are too close to rank with confidence.", "The gap depends on the order: in r²SCAN+U and on the same k-points, another state, with opposed spins and no net moment, has a gap that is 0.09 eV wider."]}, "run_times": {"this_property": ["HSE06 single point with band energies (18 atoms, 48 k-points, bands at 4 k-points, spin-polarised): 69 s on 16 vCPUs (AMD EPYC).", "r²SCAN+U single point with independent-particle optics (18 atoms, 196 k-points, 167 bands, k·p interpolation between the k-points, spin-polarised): 40 s on 16 vCPUs (AMD EPYC).", "r²SCAN+U single point with independent-particle optics (18 atoms, 196 k-points, 1 k-point for the optics, 43 empty bands, spin-polarised): 35 s on 16 vCPUs (AMD EPYC).", "Together these used 38 vCPU-minutes."]}}